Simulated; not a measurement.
{"formula": "LiMgPO4", "space_group": "Pnma", "property": "the electronic and static permittivities, Born charges and optical vibrations at Γ", "method": {"name": "the dielectric response, starting from the crystal as relaxed in revPBE+D3", "program": "our DFT code", "run_in": "revPBE+D3", "as_run": ["Our DFT code calculated the response to a field and the vibrations at Γ by perturbation theory in revPBE+D3, for the relaxed crystal."], "by_quantity": ["birefringence: revPBE+D3, of the electrons alone, at long wavelengths; in size", "refractive index: revPBE+D3, of the electrons alone, at long wavelengths"], "in_general": "Perturbation theory gives the electronic permittivity and, except in most magnets, the Born charges. Where it can't take the ground state's functional, another stands in. Harmonic vibrations give the ions' part. Against measurements, r²SCAN's electronic permittivity was typically 5% off (HSE06's 2%), at worst 31% high or 66% low, and the top frequency 3%. Across 120 crystals, r²SCAN's static permittivity was typically 4% off below 20, and 21% above. Our DFT code gives the electrons' response and force constants. A repeat uses VASP. Our own scripts take slopes where runs give only forces or Berry phases, impose symmetry and sum rules, find the modes, and apply Gonze and Lee's formulas."}, "notes": ["Our DFT code calculated the response to a field and the vibrations at Γ by perturbation theory in revPBE+D3, for the relaxed crystal."], "structure": {"cell": {"a": 10.1, "b": 5.885, "c": 4.681}, "sites": [["Li", "4a", 0, 0, 0], ["Mg", "4c", 0.2228, 0.25, 0.4795], ["P", "4c", 0.4071, 0.25, 0.9139], ["O", "4c", 0.0502, 0.25, 0.7074], ["O", "4c", 0.4016, 0.25, 0.2415], ["O", "8d", 0.1653, 0.5414, 0.275]], "relaxed_in": "revPBE+D3", "starting_structure": "a measured one from the Crystallography Open Database"}, "values": {"electronic_permittivity": 2.7, "static_permittivity": 7.1, "refractive_index": 1.642, "birefringence": 0.023, "lowest_optical_vibration_at_Γ_in_cm⁻¹": 120, "highest_vibration_at_Γ_without_the_longitudinal_shift_in_cm⁻¹": 1119, "highest_vibration_at_Γ_with_the_longitudinal_shift_in_cm⁻¹": 1162}, "notes_on_the_results": {"notes": ["Electronic permittivity ε∞, with the ions held: 2.67 along a, 2.67 along b and 2.74 along c, with a mean of 2.70. Well below the gap and above the vibrations, the mean gives a refractive index of 1.642, and the birefringence is 0.023.", "Born charges in e, as means over directions: Li +1.09 (principal values +0.77, +1.16 and +1.33), Mg +2.17, P +3.16, O1 −1.57 (principal values −2.14, −1.31 and −1.27), O2 −1.59 (principal values −2.36, −1.22 and −1.20), O3 −1.62 (principal values −2.22, −1.46 and −1.20).", "Static permittivity, with the ions free and the cell held: 6.97 along a, 7.12 along b and 7.25 along c, with a mean of 7.11. Of the 4.42 that the ions add to the mean, 0.48 comes from the vibration at 391 cm⁻¹ (kinetic energy 57% Mg, 26% O and 17% Li), 0.43 from that at 307 cm⁻¹ (55% Li, 29% Mg and 13% O) and 0.41 from that at 391 cm⁻¹ (38% Mg, 31% O and 30% Li). The lowest vibration that adds 0.1 or more is at 212 cm⁻¹ (88% Li), and adds 0.16. The polar vibrations' mean frequency, weighted by what each adds and taken over inverse squares, is 328 cm⁻¹.", "Optical vibrations at Γ, without the longitudinal shift, run from 120 to 1119 cm⁻¹, and number 81. The lowest one's kinetic energy is 50% O, 29% P and 12% Li, and the highest one's 56% O and 42% P. With the field that a long polar wave brings, the highest frequency in any direction is 1162 cm⁻¹."]}, "run_times": {"this_calculation": ["Our DFT code, revPBE+D3 DFPT Γ-point phonons, permittivity and Born charges with their ground state (28 atoms, 36 k-points, further k-points of its own for the field's response): 51 s on 16 vCPUs (Intel Xeon)."]}}